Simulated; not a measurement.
{"formula": "Ce10Ga5Cl4", "space_group": "I4/mcm", "property": "a calculation that gave no result", "of": {"calculation": "relaxation and ground state"}, "method": {"name": "r²SCAN+rVV10", "program": "dft"}, "structure": {"cell": {"a": 7.955, "c": 31.793}, "sites": [["Ce", "8f", 0, 0, 0.151], ["Ce", "16l", 0.1677, 0.6677, 0.2031], ["Ce", "16l", 0.1741, 0.6741, 0.0693], ["Ga", "4a", 0, 0, 0.25], ["Ga", "16l", 0.1206, 0.6206, 0.367], ["Cl", "8f", 0, 0, 0.0551], ["Cl", "8h", 0.3599, 0.8599, 0]], "relaxed_in": null, "starting_structure": "a measured one from the Crystallography Open Database"}, "notes_on_the_results": {"notes": ["It was stopped before it finished."]}, "run_times": {"relaxation_and_ground_state": ["The learned potential PET-MAD, first guess at the structure, which DFT may not use (38 atoms): 10 s on 4 vCPUs (AMD EPYC).", "r²SCAN+rVV10 single point, 9 runs (38 atoms, spin-polarised): from 4.2 min to 2.2 h (both of those: 75 k-points, light settings) on 16 vCPUs, summing to 6.0 h.", "r²SCAN+rVV10 single point, 6 runs (spin-polarised): from 77 min to 4.7 h (both of those: 38 atoms, 75 k-points, light settings) on 32 vCPUs (Intel Xeon), summing to 13 h.", "r²SCAN+rVV10 relaxation (38 atoms, 75 k-points, spin-polarised, 7 steps): 19 min on 16 vCPUs (AMD EPYC).", "r²SCAN+rVV10 single point, with its SCF unconverged, 39 runs (spin-polarised): from 11 min (38 atoms, 100 k-points) to 65 min (38 atoms, 75 k-points, light settings) on 16 vCPUs, summing to 26 h.", "r²SCAN+rVV10 single point, 15 runs (38 atoms, 75 k-points, light settings): from 13 s to 34 min (spin-polarised) on 16 vCPUs, summing to 4.5 h.", "r²SCAN+rVV10 relaxation, with its SCF unconverged (38 atoms, 100 k-points, spin-polarised): 27 min on 16 vCPUs (Intel Xeon).", "Together these used 1012 vCPU-hours."]}}